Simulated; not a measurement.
{"formula": "Y2W3O12", "space_group": "Pbcn", "property": "point defect", "of": {"defect": "W vacancy", "site_is_one_of": [["W", "4c", 0, 0.5256, 0.25], ["W", "8d", 0.143, 0.1085, 0.3844]]}, "method": {"name": "r²SCAN supercell at one k-point, searched from several starting structures in PBEsol, corrected for its size, and set against HSE06's band edges", "program": "VASP 6.6.1, with our DFT code for the band edges and the permittivity, and pydefect 0.10.1 for the correction", "known_error": "This sort of defect wasn't checked systematically, but donors' levels deeper than 0.1 eV were 0.4 eV from measured ones on average, and anion vacancies' 0.6 eV; formation energies were 0.5 eV off for Schottky and Frenkel pairs, nearly all in halides, and a like calculation of neutral oxygen vacancies was 0.8 eV off."}, "notes": ["Charges from +2 to −6 were calculated, in a supercell of 68 atoms whose images lie 10.1 Å apart. There, at one mean-value k-point, away from Γ, VASP relaxed 35 defect structures with PBEsol, and then, with r²SCAN, the best at each charge that the defect held. A relaxation stops, often at its first step in the second functional, once it is predicted to gain under 4 meV more in the first or 8 meV in the second, and that gain is counted. One that runs out of steps may have up to 50 meV left. The size correction (after Kumagai and Oba) uses a static permittivity of 5.9 to 6.3 by axis.", "The band edges are HSE06's, by our DFT code, 6.2 eV apart. Aligned by the mean electrostatic potential, HSE06's valence-band top lies 0.71 eV below r²SCAN's, and its conduction-band bottom 0.42 eV above r²SCAN's, whose gap is 5.02 eV with the supercell's settings. These values leave out spin–orbit coupling, which narrows the ground state's gap by 0.02 eV. Unless it is said below, a deep level stays put while those edges move, so its depth changes by that edge's shift.", "Only the nearest neighbours are listed, so longer bonds may be left out.", "The remaining notes are on the crystal's structure and ground state.", "A real form can lie above another if it is made at high pressure or temperature. DFT can also misrank two forms, as r²SCAN puts rutile above anatase, and hcp Co above bcc.", "In a wide-gap oxide of Ti, V, Nb, Ta, Mo or W, the gap in r²SCAN is typically 0 to 15% below the measured edge of absorption, by our tests."], "caution": "Some of these results are doubtful; see the notes after them.", "structure": {"cell": {"a": 14.05, "b": 10.05, "c": 10.158}, "sites": [["Y", "8d", 0.1179, 0.2508, 0.032], ["W", "4c", 0, 0.5256, 0.25], ["W", "8d", 0.143, 0.1085, 0.3844], ["O", "8d", 0.0329, 0.1802, 0.431], ["O", "8d", 0.0616, 0.3727, 0.8646], ["O", "8d", 0.0831, 0.4232, 0.1662], ["O", "8d", 0.139, 0.0658, 0.9121], ["O", "8d", 0.1627, 0.1394, 0.2145], ["O", "8d", 0.236, 0.18, 0.4794]], "relaxed_in": "r²SCAN", "starting_structure": "a calculated one from the Materials Project"}, "values": {"stable_charges": null, "transition_levels": null}, "ground_state": {"method": "r²SCAN", "program": "our DFT code", "energy_above_hull_meV_per_atom": 17, "magnetic_order": "none"}, "notes_on_the_results": {"notes": ["The defect's levels aren't settled, since at a charge of −6 a run didn't finish or didn't settle, and at a charge of −4 the whole cell rearranged. Started from the same rearrangement, the perfect supercell gains nothing that matters in PBEsol, so the rearrangement is the defect's own, and reaches too far for this cell.", "The study goes on without counting those runs of the defect, so none of the numbers below is settled. That leaves no calculated state at a charge of −6, though one there may be stable. It may lie far lower, so any formation energy below may be far too high, and any charge beyond those that were calculated is a guess. As the Fermi level rises through the gap, the defect's charge goes from +2 to +1, then −1, then −3, then −4. (+2/+1) lies 1.04 eV above the valence-band top and 5.12 eV below the conduction-band bottom. (+1/−1) lies 3.20 eV above the valence-band top and 2.96 eV below the conduction-band bottom. It takes more than one electron at once (negative U), and there the charge 0 lies 0.81 eV higher. (−1/−3) lies 4.30 eV above the valence-band top and 1.85 eV below the conduction-band bottom. It takes more than one electron at once, but there the charge −2 lies 0.03 eV higher, so near that a negative U isn't shown. (−3/−4) lies 5.43 eV above the valence-band top and 0.73 eV below the conduction-band bottom.", "At a charge of −4, one O atom nearby moves 1.7 Å away from the site, and then has 1 W at 1.92 Å and 1 Y at 2.14 Å, while 5 other O atoms move 0.9 to 1.7 Å, and two O have formed a bond of 1.43 Å. At a charge of −3, with one unpaired electron and 99% of the atoms' spin on two O, one O atom nearby moves 1.7 Å away from the site, and then has 1 W at 1.90 Å and 1 Y at 2.15 Å, while 5 other O atoms move 0.9 to 1.7 Å, and two O have formed a bond of 1.32 Å. At a charge of −1, with one unpaired electron and 98% of the atoms' spin on three O, one O atom nearby moves 2.7 Å, into the empty site, and then has 2 O at 1.37 Å, while one other O atom moves 1.9 Å away from the site. At a charge of +1, with one unpaired electron and 97% of the atoms' spin on four O, one O atom nearby moves 2.2 Å, into the empty site, and then has 1 O at 1.31 Å, while one other O atom moves 2.1 Å, and 4 atoms have between them formed 2 O–O bonds of 1.31 Å. At a charge of +2, one O atom nearby moves 2.3 Å, into the empty site, and then has 1 O at 1.24 Å, while one other O atom moves 2.1 Å, and 4 atoms have between them formed 2 O–O bonds of 1.24 Å.", "Formation energy, not settled: 7.24 eV with the Fermi level in mid-gap (3.13 eV at the valence-band top and −0.02 eV at the conduction-band bottom), under the conditions of growth that favour the defect most, with a chemical potential, counted from the element at 0 K, of −5.97 eV for W, in equilibrium with O₂ gas at 1000 K and 1 bar and solid Y₂WO₆ from the Materials Project. Under the conditions that favour it least, it costs 4.05 eV more. Where the energy is below zero, the defect would form until it had moved the Fermi level.", "At a charge of −3 the defect can capture a hole from the valence-band top, which frees 4.27 eV. Its luminescence isn't settled, since its levels aren't, so these numbers are only for information. The atoms then rearrange, by 29.9 amu^½ Å in mass-weighted distance, and give 1.84 eV to phonons, so the emission peaks at 2.43 eV. Of that relaxation, 0.56 eV is the correction for the cell's size, mostly for the ions' polarisation beyond it. The motion and its forces are only those within the cell. An atom moves by 1.5 Å or more, so that distance is too long if a like site lies nearer. By the forces that set off that motion, the phonons' mean energy is 37 meV, and so the Huang–Rhys factor is 50. That makes the band 0.61 eV wide at half its height in the cold, and 0.78 eV at 300 K. The two states' parabolas cross 0.80 eV up, which is the classical barrier to capture without light. Any error in HSE06's gap passes into these energies. This capture is at the level (−2/−3), 4.27 eV above the valence-band top and 1.88 eV below the conduction-band bottom. That isn't among the levels above, since the state at a charge of −2 misses being stable by 0.03 eV where it comes nearest. In that state, one O atom nearby moves 2.7 Å, into the empty site, and then has 2 O at 1.47 Å, while one other O atom moves 1.9 Å away from the site.", "At a charge of 0, −2, −4 and −6 at least one starting structure didn't settle, or rearranged the whole cell, and is left out. It didn't settle on every site, so a lower one may have been missed. At a charge of −4 or above, the vacancy's holes can bond the anions around it in many ways. So further starting structures brought those anions together, or moved one towards the empty site. The most promising new structures, if any, were also relaxed in r²SCAN, and count where it finds them clearly lower. A still lower one isn't ruled out.", "These further numbers aren't settled. Another state at a charge of −4 isn't counted, since the whole cell rearranged. If it is counted, then by r²SCAN's own states, at +2, +1, 0, −1, −2, −3 and −4, (−1/−4) lies 2.28 eV below the conduction-band bottom.", "The remaining notes are on the crystal's structure and ground state.", "The crystal lies 17 meV per atom above another structure of this formula, one built by analogy in space group C2/c."]}, "run_times": {"this_property": ["Our DFT code, r²SCAN single point (68 atoms, 8 k-points): 15 s on 16 vCPUs (AMD EPYC).", "Our DFT code, HSE06 single point with band energies (68 atoms, 4 k-points, bands at 3 k-points): 12 min on 32 vCPUs (AMD EPYC).", "Our DFT code, r²SCAN single point with band energies (68 atoms, 18 k-points, bands at 4 k-points): 21 s on 16 vCPUs (AMD EPYC).", "Our DFT code, r²SCAN DFPT Γ-point phonons, permittivity and Born charges with their ground state (68 atoms, 8 k-points, further k-points of its own for the field's response): 7.8 min on 16 vCPUs (AMD EPYC).", "pydefect, finite-size charge corrections, 35 runs: 2 to 5 s each on 4 vCPUs, summing to 1.8 min.", "Its runs, timed or not, include those on the perfect crystal, and any on an element, but not those behind its hull of competing phases."]}}